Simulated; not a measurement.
{"film": "amorphous Ga–Zn oxide (Ga:Zn = 1:1)", "defect": "one added H", "method": "Plane-wave PAW DFT in VASP 6.6.1, with the potentials In_d, Ga_d_GW, Zn, O and H, at 450 eV, in a periodic amorphous cell of about 72 metal atoms, made self-consistent at the one k-point (¼, ¼, ¼). Each run begins with a rough one in PBEsol, which in a charged cell gives a BRMIX warning, as it starts from neutral atoms. Every run is a single point at a structure that r²SCAN relaxed in our DFT code, in a cell that a learned potential had quenched. A defect's structure is a minimum from a search about one site. It needn't be the lowest there, nor its charge the stable one. The cell has one defect for about 100 O, and a uniform background cancels any charge. Its O are matched to the perfect film's by the least movement, which also names any vacant site, and a distance from the defect is from the nearest of that site and its H. r²SCAN and LAK are meta-GGAs, and HSE06 is a screened hybrid. A quadrupole coupling, as NMR sees it, is C_Q = eQV_zz/h, where V_zz is the largest principal value in size of the electric field gradient at the nucleus, with the atoms at rest and no spin. η is that tensor's asymmetry, from 0 to 1, and near 1 the sign of C_Q means little. Q is 2.85783 for ²H, −25.58 for ¹⁷O, 772 for ¹¹⁵In, 107 for ⁷¹Ga and 122 for ⁶⁷Zn, in mb (Pyykkö, Mol. Phys. 116, 1328, 2018), the last good to 8%. The cores are frozen, so their polarisation is left out. The atoms described are any H, any hydroxyl's O, the nearest metal to any H on metal and, where electrons are trapped, the nearby metal or pair of metals whose spheres gain most s electrons in r²SCAN. Beside an H, those must also match the metals that hold the electrons in our DFT code. If that leaves no O or no metal, the most changed one is added, which is that within 4 Å whose 1s level the defect moves most, up or down. In, Ga and Zn count as bonded to O within 2.65, 2.35 and 2.5 Å, and to H within 2.45, 2.2 and 2.25, and H to O within 1.3.", "film's_making": "The film is modelled by 8 cubic, periodic and stoichiometric cells of 162 atoms, with no surface and no hydrogen of their own. A learned potential cooled each from a melt, at 10 K/ps from 1,900 to 700 K, at no pressure. r²SCAN relaxed the cells to zero pressure, though a cube keeps a shear stress of about 1 GPa, and aged them: it put a vacancy (neutral, and +2) or a proton at each O, or a hydride beside each metal atom, relaxed, undid that and relaxed again, and kept any form that was over 0.04 eV lower with no O–O or metal–metal bond. A wider search can still find lower ones. A sputtered or ALD film isn't made so, and its structure may differ.", "known_errors": "Against PySCF's r²SCAN with all electrons in 11 small molecules, the gradients at In, Ga and Zn were on average 10 to 12% too small with the usual potentials, and 2 to 4% with semicore ones, which free the next s and p shells. With either they were about 4% too small at O, and 3% too large at H. In four cells of amorphous InGaZnO₄, semicore potentials raised In's by 10%, Ga's by 9% and Zn's by 4%. No value here is corrected for that. In five defects' cells with the usual potentials, a cutoff of 600 eV or four k-points moved an element's in r²SCAN by under 1% on average. No larger cell was tried, and no second code has repeated a film.", "lab_check": "Against seven measured couplings of Zn, Ga and O in crystalline oxides and hydroxides, r²SCAN's median miss was 20%, which misses our bar of 15%, LAK's 20% and HSE06's 18%. r²SCAN's were 20 to 26% too small at three Ga, 43% at the one Zn, and up to 17% too large at three O. With semicore potentials, which we tried afterwards, its median miss was 18%. We found none at In or H, or in a film.", "series": "Quadrupole couplings: added H atoms in amorphous Ga–Zn oxide (Ga:Zn = 1:1)", "cell": {"name": "cell 5, site 148", "atoms_with_no_defect": "Ga36 Zn36 O90", "side_Å": 12.7, "film's_density_g/cm³": 5.17}, "charge": "+1", "hydrogen_is": "a hydroxyl", "atoms_within_4_Å_of_the_defect_or_described_below,_by_their_numbers_in_this_cell,_xyz_in_Å": "H 162: 0.00 0.00 0.00; O 108: -0.07 0.31 0.94; O 133: 0.54 -0.57 -1.50; Zn 53: 1.75 0.90 0.99; Zn 36: -1.77 1.27 1.29; Ga 17: -0.74 0.16 -2.54; Zn 48: 0.28 -2.51 -0.95; O 148: 0.41 -2.54 1.05; Ga 4: -0.72 -1.59 2.16; Zn 67: 2.48 -0.40 -1.37; O 139: -2.35 -0.82 1.43; O 151: -2.43 -0.29 -1.73; O 110: 1.85 2.33 -0.37; O 78: 2.97 -0.77 0.48; Ga 1: -2.74 -1.54 -0.36; O 75: -2.60 2.20 -0.17; O 161: -1.67 -2.88 -0.95; O 152: 0.15 -0.71 3.54; O 121: -0.88 1.86 -3.18; O 113: -1.48 1.83 3.17", "about_this_form": ["The film doesn't go back once this defect is undone, so its changes include a lasting rearrangement."], "nuclei": [{"nucleus": "²H of atom 162", "is": "a hydroxyl's H", "neighbours_(and_how_many_O_each_metal_has)": "nearest O at 0.993 and 1.69 Å; its O has Zn at 1.91 Å (4 O), Zn at 1.99 Å (4 O), Ga at 2.35 Å (5 O)", "C_Q_MHz": {"r²SCAN": 0.21, "LAK": 0.208, "HSE06": 0.21}, "η": {"r²SCAN": 0.07, "LAK": 0.08, "HSE06": 0.07}}, {"nucleus": "¹⁷O of atom 108", "is": "a hydroxyl's O", "neighbours_(and_how_many_O_each_metal_has)": "Zn at 1.91 Å (4 O), Zn at 1.99 Å (4 O), Ga at 2.35 Å (5 O); H at 0.993 Å", "from_the_defect_Å": 0.99, "in_the_perfect_film": "Zn at 1.86 Å (3 O), Ga at 1.87 Å (4 O), Zn at 1.92 Å (4 O)", "moved_from_there_Å": 0.77, "in_the_perfect_film_in_r²SCAN": {"C_Q_MHz": 4.73, "η": 0.69}, "C_Q_MHz": {"r²SCAN": -4.31, "LAK": -4.61, "HSE06": -4.37}, "η": {"r²SCAN": 0.89, "LAK": 0.76, "HSE06": 0.91}}, {"nucleus": "⁶⁷Zn of atom 53", "is": "the most changed metal within 4 Å", "neighbours": "O at 1.91, 1.94, 1.98 and 2.14 Å; nearest metal Ga at 2.76 Å", "from_the_defect_Å": 2.2, "in_the_perfect_film": "O at 1.86, 1.94 and 1.99 Å; nearest metal Zn at 2.90 Å", "moved_from_there_Å": 0.29, "in_the_perfect_film_in_r²SCAN": {"C_Q_MHz": 40.6, "η": 0.84}, "C_Q_MHz": {"r²SCAN": 26.8, "LAK": 27.1, "HSE06": 27.0}, "η": {"r²SCAN": 0.83, "LAK": 0.81, "HSE06": 0.87}}], "other_atoms_within_4_Å": {"columns": "the atom (and its neighbours), its distance from the defect in Å, C_Q in MHz in the perfect film in r²SCAN, the same here in r²SCAN, LAK and HSE06, and η here in r²SCAN", "rows": ["O 133 (GaZn2) 1.69 4.91 -4.29 -4.00 -4.46 0.88", "Zn 36 (4 O) 2.53 27.6 23.7 24.2 24.3 0.80", "Ga 17 (4 O) 2.65 -21.3 -24.8 -24.8 -26.0 0.53", "Zn 48 (4 O) 2.70 14.7 -16.2 -16.5 -17.0 0.14", "O 148 (Ga2Zn) 2.78 6.44 6.34 5.95 6.53 0.27", "Ga 4 (5 O, was 4 O) 2.78 12.9 11.0 11.1 11.3 0.44", "Zn 67 (4 O) 2.86 26.1 18.3 18.7 18.6 0.37", "O 139 (Ga3Zn) 2.87 3.70 3.64 3.49 3.74 0.70", "O 151 (Ga2Zn2) 2.99 2.70 -2.91 -2.77 -3.06 0.91", "O 110 (GaZn2) 3.00 4.52 4.82 4.51 4.94 0.24", "O 78 (Ga2Zn2, was Ga2Zn) 3.11 4.33 4.10 3.81 4.27 0.48", "Ga 1 (4 O) 3.17 -25.6 -26.7 -26.6 -27.8 0.46", "O 75 (GaZn2) 3.41 3.96 4.57 4.21 4.73 0.32", "O 161 (Ga2Zn) 3.46 5.46 5.56 5.21 5.71 0.48", "O 152 (Ga2Zn) 3.61 4.32 5.50 5.12 5.71 0.34", "O 121 (GaZn2) 3.78 -4.94 -4.82 -4.58 -4.96 0.99", "O 113 (GaZn3) 3.95 -3.37 -3.96 -3.79 -4.11 0.64"]}, "run_times": ["r²SCAN ground state, with core levels and field gradients, in VASP, 2 runs (162 to 163 atoms): 617 to 818 s each on 16 vCPUs (AMD EPYC, Intel Xeon).", "LAK ground state, with core levels and field gradients, in VASP (163 atoms): 599 s on 16 vCPUs (AMD EPYC).", "HSE06 ground state, with core levels and field gradients, in VASP (163 atoms): 2,286 s on 16 vCPUs (AMD EPYC)."]}